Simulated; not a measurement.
{"formula": "CaSe", "space_group": "Fm-3m", "property": "the gap and the moments in a hybrid functional", "method": {"name": "a hybrid functional, starting from the crystal as relaxed in r²SCAN+rVV10", "program": "dft", "settings": {"hybrid": "r2SCANh"}, "run_in": "r²SCANh", "as_run": ["The DFT code calculated the crystal as relaxed in r²SCAN+rVV10, with no atom moved, in r²SCANh, which has 10% exact exchange at every range, with the rest of exchange and correlation from r²SCAN."], "in_general": "Bands and any moments are made self-consistent in the hybrid from the ground state's magnetic order, with atoms held and without spin–orbit coupling. The less a crystal screens, the more exact exchange it needs. In our tests against 125 nonmagnetic solids' measured gaps, HSE06 was mostly nearer where PBE0 gave under 5 eV, which averaged 0.5 too wide. PBE0 was nearer above. Beyond 6.5 eV both fell short. The DFT code gives the levels and the moments, and our own scripts find the band edges among them."}, "notes": ["The DFT code calculated the crystal as relaxed in r²SCAN+rVV10, with no atom moved, in r²SCANh, which has 10% exact exchange at every range, with the rest of exchange and correlation from r²SCAN."], "structure": {"cell": {"a": 5.909}, "sites": [["Ca", "4a", 0, 0, 0], ["Se", "4b", 0.5, 0.5, 0.5]], "relaxed_in": "r²SCAN+rVV10", "starting_structure": "a measured one from the Crystallography Open Database"}, "values": {"band_gap_by_r²SCANh_in_eV": 3.06}, "notes_on_the_results": {"notes": ["Band gap (r²SCANh): 3.06 eV, indirect, from Γ to X. The least direct gap is 4.07 eV, at X. r²SCAN+rVV10's own gap is 2.45 eV, and its least direct gap is 3.41 eV."]}, "run_times": {"this_calculation": ["r²SCANh single point (2 atoms, 6×6×6 k-mesh): 4 s on 16 vCPUs (Intel Xeon)."]}}